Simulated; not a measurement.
{"formula": "Bi2MoO6", "space_group": "I-42m", "property": "spin–orbit splittings at the band edges", "method": {"name": "r²SCAN with spin–orbit coupling", "program": "dft", "known_error": "In our tests on 11 semiconductors with no atom heavier than tellurium, r²SCAN's split-off energies were typically 5% under the measured ones (in Carrier and Wei, arXiv:cond-mat/0403409), while its gaps are usually too narrow, and its spin splittings have had only one test against measurement (Sakano et al., arXiv:1205.3005)."}, "notes": ["The bands, and so the gap, were made self-consistent with spin–orbit coupling, with no atom moved.", "Coordinates of k are in the reciprocal axes of the conventional cell.", "The remaining notes are on the crystal's structure and ground state.", "With spin–orbit coupling a gap in r²SCAN is usually too narrow, so it needn't be nearer the real one than the gap without."], "caution": "The crystal's structure or ground state is in some doubt; see the notes after the results.", "values": {"r²SCAN_gap_without_the_coupling_eV": 3.19, "r²SCAN_gap_with_the_coupling_eV": 2.6, "valence_top_at": "near k = (0.35, 0, 0.65)", "conduction_bottom_at": "near k = (0.25, 0.25, 0)", "valence_spin_splitting_meV": 3, "conduction_spin_splitting_meV": 320}, "measured": ["Measured on Bi2MoO6 (Pca21): band gap 2.7 eV (direct, approximate).", "Measured on Bi2MoO6 (Pca21): optical gap 2.68 eV (powder, from absorption edge, UV-vis diffuse reflectance).", "Measured on Bi2MoO6 (Pca21): optical gap 2.66 eV (powder, diffuse reflectance Tauc plot)."], "structure": {"cell": {"a": 4.207, "c": 15.902}, "sites": [["Bi", "4e", 0, 0, 0.3195], ["Mo", "2a", 0, 0, 0], ["O", "4d", 0, 0.5, 0.25], ["O", "8i", 0.2349, 0.2349, 0.0677]], "relaxed_in": "r²SCAN", "starting_structure": "a calculated one from the Alexandria database"}, "ground_state": {"method": "r²SCAN", "program": "dft", "energy_above_hull_meV_per_atom": 116, "magnetic_order": "none"}, "notes_on_the_results": {"notes": ["Without the coupling, neither edge is a threefold level that lies clear of the other bands, so no split-off energy is given.", "Spins at the valence edge: the band's two branches lie 2.9 meV apart. The edge is a valley away from the k-points at which time reversal makes them meet, so it has no linear coefficient. Of such points the band comes nearest to the edge at the zone-boundary point k = (0.5, 0, 0.5), 54 meV lower, near which its branches part by 2αk, with α of 0.11 eV Å roughly along [1 0 0], under 0.05 along [0 1 0], and next to nothing at right angles to both.", "Spins at the conduction edge: the band's two branches lie 324 meV apart. The edge is a valley away from the k-points at which time reversal makes them meet, so it has no linear coefficient.", "The remaining notes are on the crystal's structure and ground state.", "The crystal lies 116 meV per atom above another structure of this formula, a measured one (COD 9011351) in space group Pca2_1.", "Without spin–orbit coupling, a wide gap in r²SCAN of an oxide of Bi is typically within about 10% of the measured edge of absorption."]}, "run_times": {"this_property": ["r²SCAN+SOC single point with band energies (9 atoms, 64 k-points, with a search for the band edges over many further k-points): 22 s on 16 vCPUs (Intel Xeon)."]}}